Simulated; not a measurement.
{"formula": "Sn3Te2Se", "space_group": "P-3m1", "property": "surface energy and work function", "of": {"face": "(0 0 0 1)", "termination": "half a plane of Se, with Sn at 1.63 Å beneath it as cut"}, "method": {"name": "r²SCAN+rVV10 on a slab", "program": "dft", "known_error": "In our r²SCAN tests, work functions were 0.2 eV too low on average and up to 0.7 (37 faces of 16 crystals), and five elements' mean surface energies within 21% of measurement; compounds' are untested."}, "notes": ["The surface stress is rough: in our test on one face of a metal, it went from 0.8 to 1.9 N/m with the mesh and the thickness.", "The cut leaves half of one plane on each side, and a face that ends in a whole plane can have very different values.", "The cut breaks 17.9 Sn–Se (3.02 Å) bonds per nm², for the two new faces together.", "The slab is bare and stoichiometric. A learned potential (PET-OMat) chose its cut and starting positions, from which r²SCAN+rVV10 relaxed it. A reconstruction may have been missed, and no other thickness was tried.", "The values leave out spin–orbit coupling.", "The remaining notes are on the crystal's structure and ground state.", "The ground state's two gaps alone don't show whether spin–orbit coupling has inverted the bands."], "caution": "Some of these results are doubtful; see the notes after them.", "structure": {"cell": {"a": 4.398, "c": 10.709}, "sites": [["Sn", "1a", 0, 0, 0], ["Sn", "2d", "1/3", "2/3", 0.3481], ["Te", "2d", "1/3", "2/3", 0.826], ["Se", "1b", 0, 0, 0.5]], "relaxed_in": "r²SCAN+rVV10", "starting_structure": "a calculated one from the Materials Project", "slab": {"atoms": 12, "thickness_A": 10.7, "surface_cell": {"a": 4.4, "b": 7.62, "gamma": 90.0}}}, "values": {"surface_energy_J_per_m2": 0.41, "work_function_eV": null, "tensile_surface_stress_averaged_over_directions_N_per_m": 0.7, "outer_atoms_move_out_from_slab_middle_A": {"Se": 0.11}}, "ground_state": {"method": "r²SCAN+rVV10", "program": "dft", "energy_above_hull_meV_per_atom": 19, "magnetic_order": "none"}, "notes_on_the_results": {"notes": ["The crystal has next to no gap, but the slab has one of 0.82 eV, and its Fermi level is taken at the middle of that. So its levels are unreliable, and aren't given as values.", "Another cut of this face gives 0.37 J/m².", "The remaining notes are on the crystal's structure and ground state.", "The ground state's bands, in r²SCAN+rVV10, touch or overlap only slightly, and that functional can close a real gap."]}, "run_times": {"this_property": ["The learned potential PET-OMat, first guess at the structure, which DFT may not use (6 atoms): 7 s on 4 vCPUs (AMD EPYC).", "The learned potential PET-OMat, screening and relaxations of candidate slabs, 3 runs (at most 128 atoms): from 32 s (1 face) to 5.0 min (14 faces) on 16 vCPUs (AMD EPYC), summing to 6.2 min.", "r²SCAN+rVV10 relaxation in a fixed cell, 5 runs (cell with vacuum): from 15 s (12 atoms, 45 k-points, 6 steps) to 99 s (48 atoms, 20 k-points, 5 steps) on 16 vCPUs (Intel Xeon), summing to 4.7 min.", "r²SCAN+rVV10 single point, 8 runs: from 25 s (12 atoms, 104 k-points, cell with vacuum) to 1.9 min (48 atoms, 42 k-points, cell with vacuum) on 16 vCPUs (Intel Xeon), summing to 8.3 min.", "r²SCAN+rVV10 single point (6 atoms, 1,365 k-points): 53 s on 4 vCPUs (Intel Xeon 6975P-C).", "r²SCAN+rVV10 single point with band energies, 5 runs (cell with vacuum): from 20 s (12 atoms, 104 k-points, bands at 26 k-points) to 3.1 min (48 atoms, 42 k-points, bands at 14 k-points) on 16 vCPUs (Intel Xeon), summing to 6.7 min.", "Together these used 7.0 vCPU-hours.", "These runs were for 5 cuts of its faces together."]}}